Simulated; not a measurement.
{"formula": "Sr6Ag2Ga", "space_group": "Fmmm", "property": "orbital make-up of the electronic states", "method": {"name": "r²SCAN, with Löwdin's projections of the states", "program": "our DFT code", "known_error": "In our tests on 61 crystals, our DFT code and VASP agreed within 0.05 eV on a centre and 1 point on a share nine times in ten, but another choice of orbitals often changes a share by 10 to 60% of itself, and typically moves a centre by 0.1 eV, or by 0.3 for an early metal's d and 0.7 for a metal's p."}, "notes": ["Our DFT code projects the states on free atoms' orbitals, made orthogonal by Löwdin's method, and our own script averages over energy, so counts and shares are approximate.", "A shell's centre is the mean energy of the middle 80% of its filled states, over all its element's atoms, and its marks are the means around their 10% and 90% points. Its count includes its share of the bonds, so a formally empty shell has one too.", "Energies are from the Fermi level, and states are counted down to −12 eV, or −17 for Ga 4s and Ga 4p. A shell may have gaps between its marks, so its centre is a mean and needn't be a level. Weight in a distant band can pull a mark far out, and the centre too.", "Densities of states are of both spins, and are converged to about 5%, except beside narrow peaks and in dips. Those at the Fermi level are averaged over about 0.1 eV, so beside a steep edge they take in its tail.", "The rest of the states lies in shells that aren't named, such as most elements' outer s, or in no orbital, as between the atoms. Most metals' empty p shells aren't projected on, so their neighbours' counts and shares take in part of that weight.", "The empty d shell of Sr is projected on for the shares, and not for the counts.", "The d shell of Sr is wide enough to take in part of the neighbours' states, so its weight at the Fermi level can be too high."], "structure": {"cell": {"a": 5.586, "b": 14.483, "c": 16.776}, "sites": [["Sr", "8h", 0, 0.3705, 0], ["Sr", "16m", 0, 0.1298, 0.1656], ["Ag", "8i", 0, 0, 0.3353], ["Ga", "4a", 0, 0, 0]], "relaxed_in": "r²SCAN", "starting_structure": "a calculated one from the Alexandria database"}, "values": {"filled_shells": {"Ag 4d": {"electrons_per_atom": 9.9, "centre_eV": -4.87, "lower_mark_eV": -5.0, "upper_mark_eV": -4.7}, "Ga 4s": {"electrons_per_atom": 1.7, "centre_eV": -5.64, "lower_mark_eV": -6.1, "upper_mark_eV": -2.9}, "Ga 4p": {"electrons_per_atom": 3.5, "centre_eV": -0.92, "lower_mark_eV": -2.5, "upper_mark_eV": -0.3}}, "states_at_the_fermi_level_per_eV_per_atom": 0.68, "mean_states_per_eV_per_atom_in_ranges_from_the_fermi_level": {"−1.5 to 0 eV": 0.66, "−0.3 to 0 eV": 0.64, "0 to 0.3 eV": 0.82, "0 to 1.5 eV": 0.87}, "shares_at_the_fermi_level_percent": {"Sr 4d": 67, "Ga 4p": 11, "Ag 4d": 1, "Ga 4s": 1, "the rest": 21}, "states_at_the_fermi_level_per_eV_per_atom_of_its_element": {"Sr 4d": 0.68, "Ag 4d": 0.029, "Ga 4s": 0.031, "Ga 4p": 0.65}}, "ground_state": {"method": "r²SCAN", "program": "our DFT code", "energy_above_hull_meV_per_atom": 27, "magnetic_order": "none"}, "notes_on_the_results": {"notes": ["Within 1.5 eV of the Fermi level the density of states, per eV and atom and averaged over about 0.1 eV, is highest (1.34) at +1.45 eV. Within 1.5 eV of the Fermi level it is lowest (0.46) at the lower end of that range."]}, "run_times": {"this_property": ["Our DFT code, r²SCAN single point with density of states, 2 runs (9 atoms, 7×7×7 k-mesh, 13×13×13 k-mesh for the density of states): 47 to 54 s each on 16 vCPUs (AMD EPYC).", "Of these, the runs added for the analysis of the shells (methods run: r²SCAN) used 14 vCPU-minutes.", "Of these, the runs added for the analysis of the Fermi level (methods run: r²SCAN) used 13 vCPU-minutes.", "A calculation may also rest on runs that weren't added for it."]}}